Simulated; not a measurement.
{"formula": "Ni3Mn(PO4)4", "space_group": "Pm", "property": "orbital make-up of the electronic states", "method": {"name": "r²SCAN+U (U = 2.4 eV on Ni and 1.7 eV on Mn), with Löwdin's projections of the states", "program": "our DFT code", "known_error": "In our tests on eleven compounds of Cr to Ni, VASP's U, which acts on other orbitals than our DFT code's, gave the d states 1 to 9 points more of the valence edge, in one made the lowest empty state another band's, and moved the d states' centre up by up to 0.4 eV and the anion's p down by up to 0.6 in the five where those were compared, while another choice of orbitals often changes a share by 10 to 60% of itself."}, "notes": ["Our DFT code projects the states on free atoms' orbitals, made orthogonal by Löwdin's method, and our own script averages over energy, so counts and shares are approximate.", "A shell's centre is the mean energy of the middle 80% of its filled states, over all its element's atoms, and its marks are the means around their 10% and 90% points. Its count includes its share of the bonds, so a formally empty shell has one too.", "What a shell has below the lowest energy that is counted, as in the 2s bands of N, O and F, is left out, so its count can be short.", "Energies are from the Fermi level, and states are counted down to −12 eV. A shell may have gaps between its marks, so its centre is a mean and needn't be a level. Weight in a distant band can pull a mark far out, and the centre too.", "The U lowers the filled states of the shell that it acts on and raises the empty ones, so these figures depend on its size.", "Densities of states are of both spins, and are converged to about 5%, except beside narrow peaks and in dips. Those at the Fermi level are averaged over about 0.1 eV, so beside a steep edge they take in its tail.", "The rest of the states lies in shells that aren't named, such as most elements' outer s, or in no orbital, as between the atoms. Most metals' empty p shells aren't projected on, so their neighbours' counts and shares take in part of that weight.", "The remaining notes are on the crystal's structure and ground state.", "r²SCAN+U can choose the wrong magnetic order, or give one to a crystal that really has none."], "caution": "The crystal's structure or ground state is in some doubt; see the notes after the results.", "values": {"filled_shells": {"Ni 3d": {"electrons_per_atom": 8.1, "centre_eV": -3.13, "lower_mark_eV": -5.7, "upper_mark_eV": -1.1}, "Mn 3d": {"electrons_per_atom": 4.8, "centre_eV": -4.65, "lower_mark_eV": -7.1, "upper_mark_eV": -1.8}, "P 3p": {"electrons_per_atom": 1.0, "centre_eV": -5.59, "lower_mark_eV": -7.0, "upper_mark_eV": -2.5}, "O 2p": {"electrons_per_atom": 5.0, "centre_eV": -3.52, "lower_mark_eV": -7.1, "upper_mark_eV": -0.9}}, "states_at_the_fermi_level_per_eV_per_atom": 0.088, "mean_states_per_eV_per_atom_in_ranges_from_the_fermi_level": {"−1.5 to 0 eV": 0.6, "−0.3 to 0 eV": 0.16, "0 to 0.3 eV": 0.16, "0 to 1.5 eV": 0.089}, "shares_at_the_fermi_level_percent": {"O 2p": 70, "Ni 3d": 24, "Mn 3d": 2, "P 3p": 1, "the rest": 4}, "states_at_the_fermi_level_per_eV_per_atom_of_its_element": {"Ni 3d": 0.17, "Mn 3d": 0.036, "P 3p": 0.004, "O 2p": 0.092}}, "structure": {"cell": {"a": 4.68, "b": 5.637, "c": 9.623, "beta": 89.89}, "sites": [["Ni", "1a", 0, 0, 0], ["Ni", "1a", 0.3789, 0, 0.5065], ["Ni", "1b", 0.5024, 0.5, 0.0453], ["Mn", "1b", 0.8867, 0.5, 0.5491], ["P", "1a", 0.5508, 0, 0.1817], ["P", "1a", 0.8391, 0, 0.6909], ["P", "1b", 0.0516, 0.5, 0.8646], ["P", "1b", 0.3191, 0.5, 0.3659], ["O", "1a", 0.1572, 0, 0.6743], ["O", "1a", 0.2279, 0, 0.1612], ["O", "1a", 0.6026, 0, 0.3364], ["O", "1a", 0.7539, 0, 0.8431], ["O", "1b", 0.1155, 0.5, 0.7069], ["O", "1b", 0.2688, 0.5, 0.2119], ["O", "1b", 0.6375, 0.5, 0.3968], ["O", "1b", 0.7302, 0.5, 0.881], ["O", "2c", 0.1546, 0.294, 0.4431], ["O", "2c", 0.2055, 0.2886, 0.9367], ["O", "2c", 0.6902, 0.215, 0.6127], ["O", "2c", 0.7069, 0.2107, 0.1079]], "relaxed_in": "r²SCAN+U (U = 2.4 eV on Ni and 1.7 eV on Mn)", "starting_structure": "a calculated one from the Alexandria database"}, "ground_state": {"method": "r²SCAN+U", "program": "our DFT code", "energy_above_hull_meV_per_atom": 101, "magnetic_order": "ferromagnetic"}, "notes_on_the_results": {"notes": ["Within 1.5 eV of the Fermi level the density of states, per eV and atom and averaged over about 0.1 eV, is highest (0.90) at −1.00 eV. Within 1.5 eV of the Fermi level it is lowest (0.009) at +0.65 eV.", "The remaining notes are on the crystal's structure and ground state.", "The electrons with a U may settle in several states, and this is the lowest that a search found in this cell.", "The crystal comes out as a metal with its U, which suits insulators: a U favours moments, and an order of charges or orbitals that would open a gap can be missed."]}, "run_times": {"this_property": ["Our DFT code, r²SCAN+U single point with density of states (24 atoms, 224 k-points, 1,176-point k-mesh for the density of states, spin-polarised): 6.2 min on 16 vCPUs (AMD EPYC)."]}}